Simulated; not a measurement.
{"conductor": "CoSi2 (fluorite)", "grain_boundary": "asymmetric 61.9° boundary (1 -5 5)/(-7 -1 1) (Σ17)", "guest": "O", "series": ["One O atom in each repeat of the asymmetric 61.9° boundary (1 -5 5)/(-7 -1 1) (Σ17) of CoSi2 (fluorite)"], "method_of_the_energies": "Plane-wave PAW DFT in our DFT code, at 0 K, without vibrations or spin–orbit coupling. The periodic cell has 236 atoms, and two boundaries about 15 Å apart, which an inversion makes alike. r²SCAN relaxed its atoms (to 0.015 eV/Å, on a coarser mesh, and without the program's test for saddles) and its third vector. The energies are single points on a mesh of 20 k-points in the whole zone, in a single layer along the normal, with a Gaussian smearing of 0.15 eV extrapolated to none, and with the search for lower electronic states on. Those in PBEsol and RPBE are on r²SCAN's structures, scaled evenly to each method's own bulk volume. The plane waves fade out smoothly around 540 eV in r²SCAN, 510 eV in PBEsol and 510 eV in RPBE. The segregation energy is the cost of moving the guest to the boundary from the perfect crystal, so a negative one favours the boundary. In the perfect crystal the guest is taken as an added atom, and has the lowest of 3 forms that r²SCAN relaxed, in holes that a learned potential proposed, or from starts based on forms that our separate searches had found in other cells. That cell is fixed, and has 144 sites and 80 k-points. Any of the host's formula units that are gained or lost count at the bulk's energy. The clean boundary has the same cutoffs and k-points.", "method_of_the_resistance": "Landauer transmission at zero bias between two semi-infinite perfect crystals, from plane-wave PAW DFT in our DFT code, in r²SCAN, PBEsol and LAK (the meta-GGA of Lebeda, Aschebrock and Kümmel), all on one structure. The junction's potential comes from a slab of 358 atoms, with about 15 Å or more of each crystal, k-points that span 38 Å or more, a Gaussian smearing of 0.1 eV and no search for lower electronic states. Each crystal's potential comes from a bulk run of its own. The plane waves fade out smoothly around 540 eV in r²SCAN, 510 eV in PBEsol and 570 eV in LAK. The conductance per area, G, is averaged over the electrons' energies at 300 K, with the atoms at rest, and is summed over 58 inequivalent k-points in r²SCAN, on a fixed mesh of 14×8. With G₁ and G₂ the perfect crystals' ballistic conductances, the specific resistance is 1/G − (1/G₁ + 1/G₂)/2, a formula that takes the arriving electrons' directions to be randomised. 1 fΩ m² is 10⁻¹⁵ Ω m². The junction is one boundary of the periodic cell, cut midway to the next on each side, and not relaxed again. The program's second, refined self-consistent run was left out.", "structure_found_by": "The clean boundary is the lowest that r²SCAN relaxed after a search on learned potentials. The learned potential PET-MAD relaxed one O atom in each of 222 of the boundary's holes, which gave 77 unlike sites that lie within 4 Å of its plane and beside a disturbed atom. This series takes that potential's three lowest, and others spread evenly over its ranks. This one was number 3 from the lowest, and r²SCAN relaxed it, with no annealing. The guests repeat with the cell.", "tests": "For three lone O and C atoms at such boundaries in Ru and Cu, finer meshes at the boundary changed the segregation energy by at most 0.025 eV (2.5%). A finer sum over k-points, with 15 Å of each crystal in place of 11, changed the added resistance by at most 3% of itself. Thicker grains weren't tested with a guest. Without one, grains about 1.7 times as thick changed the resistance by 7% in MoSi2, by 4% in Cu and by under 2% in seven other conductors. On 15 ordered grain boundaries in 11 conductors, 25 Å of each crystal in the slab changed the resistance by at most 0.5%. As a second code, SIESTA with TBtrans repeated 21 of our smaller general boundaries and faults in PBEsol, on the same structures and by the same formula. Of those, 9 had guests, and all were drawn at random. Our DFT code's whole resistance differed from SIESTA's by a median 0.9%, and by at most 19%.", "lab_check": "We found no usable measurement of what a known amount of an impurity adds to a boundary's resistance. On elemental metals' clean boundaries this method missed its lab check, as in earlier studies, since real polycrystals resisted up to several times as much. These energies haven't been compared with measurements.", "geometry": {"chosen": "At random, from the boundaries with unlike planes on the two sides that fit a small periodic cell, are turned by over 15° and lie over 10° from a symmetric one, leaving out those near Σ3 to Σ11. It stands for a general boundary, but isn't a draw from a real film's.", "lower grain": {"plane": "(1 -5 5)", "along_x": "[0 -1 -1]"}, "upper grain": {"plane": "(-7 -1 1)", "along_x": "[0 -1 -1]"}, "disorientation_deg": 61.9, "that_smallest_equivalent_rotation's_axis_from_the_boundary's_normal_deg": 37, "sigma": 17, "largest_strain_of_either_grain_in_the_plane_percent": 0.0, "r²SCAN_lattice_constants_A": [5.316, 5.316, 5.316]}, "doubts": ["Some of these results are doubtful; see the notes after them."], "guests_per_nm2": 0.99, "segregation_energy_eV": {"r²SCAN": -1.34, "PBEsol": -1.27, "RPBE": -1.29}, "resistance": {"r²SCAN": {"specific_resistance_fOhm_m2": 2.64, "conductance_per_fOhm_m2": 0.2568, "perfect_crystal's_ballistic_conductance_per_fOhm_m2": {"lower grain": 0.8, "upper grain": 0.792}, "percent_of_channels_reflected": {"lower grain": 67.9, "upper grain": 67.6}, "percent_that_must_reflect_for_want_of_a_channel_at_the_same_wavevector_of_this_cell": {"lower grain": 6.0, "upper grain": 5.0}, "change_in_the_resistance_on_every_other_k_point_percent": -0.1}, "PBEsol": {"specific_resistance_fOhm_m2": 2.53, "conductance_per_fOhm_m2": 0.2647, "perfect_crystal's_ballistic_conductance_per_fOhm_m2": {"lower grain": 0.806, "upper grain": 0.801}, "percent_of_channels_reflected": {"lower grain": 67.2, "upper grain": 66.9}, "percent_that_must_reflect_for_want_of_a_channel_at_the_same_wavevector_of_this_cell": {"lower grain": 6.0, "upper grain": 5.0}, "change_in_the_resistance_on_every_other_k_point_percent": -0.2}, "LAK": {"specific_resistance_fOhm_m2": 2.76, "conductance_per_fOhm_m2": 0.2486, "perfect_crystal's_ballistic_conductance_per_fOhm_m2": {"lower grain": 0.796, "upper grain": 0.784}, "percent_of_channels_reflected": {"lower grain": 68.8, "upper grain": 68.3}, "percent_that_must_reflect_for_want_of_a_channel_at_the_same_wavevector_of_this_cell": {"lower grain": 6.0, "upper grain": 5.0}, "change_in_the_resistance_on_every_other_k_point_percent": -0.1}}, "its_range_across_methods_as_percent_of_their_mean": 8.4, "resistivity_that_one_such_boundary_across_a_line_every_10_nm_would_add_uOhm_cm": {"r²SCAN": 26.4, "PBEsol": 25.3, "LAK": 27.6}, "the_clean_boundary": {"r²SCAN_energy_J_m2": 1.13, "specific_resistance_fOhm_m2": {"r²SCAN": 2.97, "PBEsol": 2.86, "LAK": 3.09}}, "added_resistance": {"fOhm_m2": {"r²SCAN": -0.33, "PBEsol": -0.32, "LAK": -0.33}, "as_percent_of_the_clean": {"r²SCAN": -11.1, "PBEsol": -11.4, "LAK": -10.8}, "agreement": "Every method has the resistance fall.", "fOhm_m2_on_every_other_k_point": {"r²SCAN": -0.38, "PBEsol": -0.38, "LAK": -0.37}}, "the_boundary": {"about": "In r²SCAN, against the perfect crystal with as many atoms. An atom is disturbed if its dozen or so nearest neighbours lie, as a root mean square, over 0.23 Å from their places on either side, where one of the wrong element counts as missing. Those counts, the distances and the holes are of the host's atoms alone. A guest's neighbours reach to 1.25 times its shortest bond to another element, allowing for the atoms' sizes.", "guests": [{"height_over_the_boundary's_plane_A": -0.3, "neighbours_A": [["Si", 1.73], ["Si", 1.75], ["Si", 1.76]], "Voronoi_volume_A3": 12.0}], "the_guest_in_the_bulk": {"sort": "an added atom, 1.0 Å from a site of Co, which leaves 1 Co over 1 Å from any site", "neighbours_A": [["Si", 1.73], ["Si", 1.73]], "Voronoi_volume_A3": 12.9}, "farthest_that_a_host_atom_moved_A": 0.47, "with_the_guests": {"repeat's_area_A2": 100.9, "excess_volume_A3_per_A2": 0.23, "disturbed_atoms_per_nm2": 63.4, "thickness_of_their_layer_A": 8.9, "change_in_pairs_within_2.48_A_per_nm2": {"Si–Si": 6.9, "Si–Co": -16.8, "Co–Co": 0.0}, "shortest_distances_A": {"Si–Si": {"here": 2.3, "in_the_bulk": 2.66}, "Si–Co": {"here": 2.15, "in_the_bulk": 2.3}, "Co–Co": {"here": 2.54, "in_the_bulk": 3.76}}, "roomiest_hole's_distance_to_its_atoms_A": {"here": 2.31, "in_the_bulk": 2.3}}, "clean": {"repeat's_area_A2": 100.9, "excess_volume_A3_per_A2": 0.18, "disturbed_atoms_per_nm2": 66.4, "thickness_of_their_layer_A": 9.1, "change_in_pairs_within_2.48_A_per_nm2": {"Si–Si": 5.9, "Si–Co": -12.9, "Co–Co": 0.0}, "shortest_distances_A": {"Si–Si": {"here": 2.29, "in_the_bulk": 2.66}, "Si–Co": {"here": 2.17, "in_the_bulk": 2.3}, "Co–Co": {"here": 2.54, "in_the_bulk": 3.76}}, "roomiest_hole's_distance_to_its_atoms_A": {"here": 2.3, "in_the_bulk": 2.3}}}, "structure": {"repeat_in_the_plane_A": [[7.5173, 0.0, 0.0], [1.8793, 13.4211, 0.0]], "lower_crystal": {"fills_the_heights_below_A": 0.0, "vectors_A": [[-3.7586, 0.0, 0.0], [-1.8793, -13.4211, 0.0], [0.0, 5.2632, 0.7443]], "atoms_A": [["Co", 7.517, 10.79, -0.372], ["Si", 5.638, 12.105, -0.186], ["Si", 1.879, 14.737, 0.186]]}, "atoms_between_A": [["Si", 3.765, 1.322, 0.225], ["Si", 7.522, 1.327, 0.225], ["Co", 5.643, 2.678, 0.415], ["Co", 1.887, 2.674, 0.461], ["Si", 7.523, 4.0, 0.707], ["Si", 3.767, 4.004, 0.716], ["Si", 7.518, 6.581, 0.984], ["Si", 3.762, 6.58, 0.985], ["Co", 5.637, 7.903, 1.013], ["Co", 1.876, 7.896, 1.019], ["Si", 7.514, 9.22, 1.213], ["Si", 3.75, 9.211, 1.271], ["Si", 7.516, 11.81, 1.582], ["Si", 3.754, 11.759, 1.653], ["Co", 1.89, 13.085, 1.864], ["Co", 5.622, 13.08, 1.872], ["Si", 5.637, 0.999, 2.009], ["Si", 1.878, 1.005, 2.035], ["Si", 5.651, 3.72, 2.456], ["Si", 1.896, 3.744, 2.476], ["Si", 5.657, 6.505, 2.833], ["Si", 1.895, 6.487, 2.835], ["Co", 7.525, 5.128, 2.848], ["Co", 3.783, 5.149, 2.864], ["Si", 5.661, 9.054, 2.925], ["Si", 1.834, 9.04, 2.935], ["Co", 7.498, 10.32, 3.309], ["Co", 3.737, 10.156, 3.494], ["Si", 1.889, 11.59, 3.562], ["Si", 5.588, 11.568, 3.567], ["Si", 7.543, 0.713, 3.903], ["Si", 3.761, 0.686, 3.918], ["Co", 5.643, 1.985, 4.053], ["Co", 1.904, 2.017, 4.074], ["Si", 3.783, 3.267, 4.168], ["Si", 7.526, 3.261, 4.175], ["Si", 7.542, 6.627, 4.542], ["Si", 3.799, 6.653, 4.572], ["Co", 1.892, 7.889, 4.844], ["Co", 5.704, 7.95, 4.848], ["Si", 7.519, 11.554, 5.228], ["Si", 3.711, 11.419, 5.338], ["Co", 3.798, 4.801, 5.771], ["Co", 7.534, 4.808, 5.784], ["Co", 1.921, 12.713, 5.802], ["Si", 5.663, 3.491, 5.805], ["Si", 5.638, 0.582, 5.81], ["Si", 1.907, 3.507, 5.83], ["Si", 1.915, 0.636, 5.839], ["Co", 5.617, 12.576, 5.842], ["Si", 3.738, 8.918, 5.899], ["Si", 5.65, 6.061, 6.226], ["Si", 1.92, 6.034, 6.256], ["O", 7.949, 10.244, 6.278], ["Si", 7.55, 8.534, 6.295], ["Si", 2.024, 10.508, 6.952], ["Si", 5.332, 10.56, 6.962], ["Co", 5.549, 8.368, 7.348], ["Co", 2.035, 8.199, 7.429], ["Si", 3.802, 0.621, 7.629], ["Si", 7.544, 0.623, 7.634], ["Si", 5.669, 2.363, 7.804], ["Si", 1.921, 2.429, 7.895], ["Si", 7.581, 4.463, 8.011], ["Si", 3.77, 4.448, 8.013], ["Co", 1.979, 12.023, 8.502], ["Co", 5.645, 12.026, 8.508], ["Si", 5.663, 6.358, 8.6], ["Si", 1.943, 6.208, 8.666], ["Si", 7.568, 8.075, 8.829], ["Si", 3.804, 8.055, 8.943], ["Co", 7.53, 2.361, 9.081], ["Co", 3.821, 2.361, 9.094], ["Si", 5.672, 9.852, 9.311], ["Si", 1.947, 9.839, 9.313], ["Co", 5.681, 4.123, 9.511], ["Si", 7.575, 11.754, 9.691], ["Si", 3.811, 11.732, 9.774], ["Co", 7.523, 5.942, 9.81], ["Co", 3.846, 5.897, 9.862], ["Si", 0.048, 0.18, 10.151], ["Si", 3.803, 0.188, 10.152], ["Si", 1.914, 2.017, 10.481], ["Si", 5.682, 1.927, 10.496], ["Co", 7.571, 9.578, 10.546], ["Co", 3.802, 9.579, 10.625], ["Si", 7.634, 3.853, 10.865], ["Si", 3.726, 3.833, 10.885], ["Si", 1.915, 5.695, 11.207], ["Si", 5.694, 5.763, 11.268], ["Co", 3.806, 13.354, 11.416], ["Co", 7.563, 13.304, 11.417], ["Si", 7.562, 7.52, 11.565], ["Si", 3.805, 7.502, 11.582], ["Si", 5.698, 9.37, 11.928], ["Si", 1.913, 9.365, 11.935], ["Co", 5.686, 3.598, 12.061], ["Co", 1.914, 3.582, 12.158], ["Si", 7.569, 11.172, 12.27], ["Si", 3.809, 11.205, 12.297], ["Si", 5.682, 13.051, 12.712], ["Si", 1.927, 13.045, 12.714], ["Co", 1.919, 7.26, 12.863], ["Co", 5.688, 7.291, 12.897], ["Si", 5.684, 1.487, 13.071], ["Si", 1.926, 1.485, 13.1], ["Si", 3.818, 3.316, 13.437], ["Si", 7.541, 3.312, 13.44], ["Co", 5.69, 10.941, 13.601], ["Co", 1.927, 10.936, 13.605], ["Si", 5.686, 5.163, 13.798], ["Si", 1.928, 5.162, 13.82], ["Si", 3.8, 7.01, 14.19], ["Si", 7.567, 7.007, 14.195], ["Co", 7.548, 1.216, 14.381], ["Co", 3.821, 1.22, 14.383], ["Si", 1.926, 8.835, 14.559], ["Si", 5.684, 8.854, 14.576]], "upper_crystal": {"fills_the_heights_above_A": 14.744, "vectors_A": [[-3.7586, 0.0, 0.0], [1.8794, -13.4211, 0.0], [0.0, 3.6842, 0.7443]], "atoms_A": [["Co", 5.685, 9.893, 18.838], ["Si", 3.806, 10.156, 17.535], ["Si", 0.047, 10.683, 14.93]]}}, "notes_on_the_results": {"doubts": ["Atoms in the middle between the two boundaries lie up to 0.2 Å from the crystal's sites, so the junction is strained where it meets the perfect crystals, and a longer cell may give other values.", "In r²SCAN, PBEsol and LAK: a crystal's potential in the slab strays from its bulk's by over 0.15 eV somewhere, so the slab may be too short."]}, "run_times": ["relaxations of the guest in the boundary's holes, on the learned potential PET-MAD (236 atoms): 1,407 s on 32 vCPUs (Intel Xeon).", "r²SCAN relaxation of the boundary with its guest, in our DFT code (236 atoms): 378 s on 16 vCPUs (Intel Xeon 6975P-C).", "r²SCAN single points of the grains' perfect crystals, in our DFT code (3 atoms): 8 s on one H200.", "r²SCAN relaxation of the clean boundary, in our DFT code (234 atoms): 9 s on one H200.", "relaxations of the guest in the perfect crystal's holes, on the learned potential PET-MAD (145 atoms): 245 s on 32 vCPUs (AMD EPYC).", "r²SCAN relaxation of the guest in the perfect crystal, in our DFT code, 2 runs (145 atoms): 10 to 15 s each on one H200.", "r²SCAN relaxation of the guest in the perfect crystal, in our DFT code (145 atoms): 12 s on one H100.", "r²SCAN single point of the perfect supercell, in our DFT code, 2 runs (144 atoms): 8 to 59 s each on one H200.", "r²SCAN single point of the guest in the perfect crystal, in our DFT code (145 atoms): 60 s on one H200.", "r²SCAN single point of the guest in the perfect crystal, in our DFT code, 2 runs (145 atoms): 66 to 74 s each on one H100.", "PBEsol relaxation of the bulk, in our DFT code (3 atoms): 7 s on 16 vCPUs (AMD EPYC).", "PBEsol single point of the guest in the perfect crystal, in our DFT code (145 atoms): 47 s on one H100.", "PBEsol single point of the perfect supercell, in our DFT code (144 atoms): 26 s on one H200.", "RPBE relaxation of the bulk, in our DFT code (3 atoms): 10 s on 16 vCPUs (AMD EPYC).", "RPBE single point of the guest in the perfect crystal, in our DFT code (145 atoms): 46 s on one H100.", "RPBE single point of the perfect supercell, in our DFT code (144 atoms): 36 s on one H200.", "r²SCAN single point of the bicrystal with its guests, in our DFT code (236 atoms): 2,012 s on 32 vCPUs (Intel Xeon).", "r²SCAN single points of the grains' perfect crystals, in our DFT code (3 atoms): 17 s on one H100.", "PBEsol single point of the bicrystal with its guests, in our DFT code (236 atoms): 262 s on 32 vCPUs (AMD EPYC).", "PBEsol single points of the grains' perfect crystals, in our DFT code (3 atoms): 12 s on one H100.", "RPBE single point of the bicrystal with its guests, in our DFT code (236 atoms): 1,610 s on 32 vCPUs (AMD EPYC 9755).", "RPBE single points of the grains' perfect crystals, in our DFT code (3 atoms): 12 s on one H100.", "r²SCAN single point of the bicrystal, in our DFT code (234 atoms): 55 s on one H100.", "PBEsol single point of the bicrystal, in our DFT code (234 atoms): 28 s on one H100.", "RPBE single point of the bicrystal, in our DFT code (234 atoms): 45 s on one H100.", "r²SCAN transmission in our DFT code, 2 runs (357 to 358 atoms): 184 to 192 s each on one H100.", "PBEsol transmission in our DFT code, 2 runs (357 to 358 atoms): 165 to 174 s each on one H100.", "LAK transmission in our DFT code, 2 runs (357 to 358 atoms): 188 to 200 s each on one H100.", "r²SCAN relaxation of the boundary with its guests taken out again, in our DFT code (234 atoms): 430 s on 16 vCPUs (AMD EPYC 9755)."]}